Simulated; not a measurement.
{"formula": "LaPtGaSi", "space_group": "Cmcm", "property": "optical response and colour of a metal", "method": {"name": "r²SCAN", "program": "dft", "known_error": "In our tests on 21 metals, its reflectance near 633 nm missed the measured one by 4 percentage points in the median, but by 19 to 28 in copper, TiN and AuAl₂, and in an earlier test by 38 in VN."}, "notes": ["The spectrum is that of independent particles, without local fields or spin–orbit coupling. The free electrons' damping isn't calculated, but taken as 0.1 eV. The transitions between bands are smeared by 0.1 eV, and their lifetimes, which would smooth peaks and dips, are left out.", "A reflectance is a flat surface's at normal incidence, and the colour is that of its mirror reflection in daylight. They and ε are means over polarisations. The film is free-standing and has that mean ε, and the sunlight is AM1.5G. The sphere is far smaller than the wavelength, and a value for a range is a mean over photon energy.", "r²SCAN misplaces the f levels of La, so the transitions from or to them are unreliable.", "The lowest plasmon is taken as the first energy at which ε₁ rises through zero with an ε₂ under 2, or under 5 if that zero is sharp. The strongest peak of energy loss can lie far higher. Over 8 eV ε₁ often grazes zero, so the plasmon can be many eV wide, and another zero could have counted. Its energy hasn't been tested against measurement."], "values": {"unscreened_plasma_energy_of_free_electrons_eV": 4.69, "least_unscreened_plasma_energy_over_polarisations_eV": 2.57, "polarisation_of_plasmon_and_onset": "along c", "lowest_plasmon_eV": 15.14, "interband_onset_eV": null, "reflectance_percent": {"450 nm": 42, "550 nm": 47, "633 nm": 52, "650 nm": 52}, "permittivity_at_633_nm": {"ε1": -1.7, "ε2": 16}, "interband_ε2": {"0.5 eV": 22, "0.75 eV": 24, "1 eV": 23, "1.25 eV": 21, "1.5 eV": 18, "2 eV": 15, "3 eV": 10, "5 eV": 8.5}, "plasmonic_quality_−ε1/ε2_at_633_nm": 0.1, "colour_CIELAB": {"L*": 74, "a*": 1, "b*": 6, "C*": 6}, "sunlight_absorbed_by_an_opaque_piece_percent": 45, "daylight_through_a_10_nm_film_percent": 32, "width_of_hyperbolic_range_eV": 0.0, "absorption_of_a_small_sphere_in_water_um2_per_um3": {"400 to 700 nm": 19, "700 to 1350 nm": 6.9}, "mean_interband_ε2_from_800_to_2500_nm": 22}, "structure": {"cell": {"a": 4.373, "b": 17.352, "c": 4.332}, "sites": [["La", "4c", 0, 0.1115, 0.25], ["Pt", "4c", 0, 0.3154, 0.25], ["Ga", "4c", 0, 0.462, 0.25], ["Si", "4c", 0, 0.7503, 0.25]], "relaxed_in": "r²SCAN", "starting_structure": "a guess, made by putting other elements into another crystal's structure, and relaxing or resizing it with learned potentials"}, "ground_state": {"method": "r²SCAN", "program": "dft", "energy_above_hull_meV_per_atom": 0, "magnetic_order": "none"}, "notes_on_the_results": {"notes": ["The free electrons' plasma energy is 4.69 eV (5.2 along a, 2.6 along b and 5.7 along c). The plasmon is given for light polarised along c, where the crystal conducts best. That polarisation's ε₁ first rises through zero at 3.06 eV, but with an ε₂ of 9.3 that is too damped to count as a plasmon. The lowest zero that is sharp, or has little loss, is the plasmon at 15.14 eV.", "For light polarised along c, the ε₂ of the transitions between bands is already over 1 at 0.3 eV, the lowest energy that is looked at, so no onset is given. A clear window, in which it stays under 1 just above the plasmon, is looked for only where the plasmon lies under 5 eV.", "At 633 nm, by axis, ε is −0.65 + 13i along a, −3.1 + 21i along b and −1.3 + 15i along c. Depending on the polarisation, it reflects 47% along a, 57% along b and 51% along c, a contrast of 10 points.", "The absorption of a small sphere of it in water has no strong, clear peak between 0.5 and 5 eV, but rises to 51 μm² per μm³ by 5 eV. The sphere's plasmon needs ε₁ near −3.5 and a small ε₂.", "From 4.51 eV to 5.98 eV, ε₁ is negative for one polarisation and positive for another, and that is the widest of several such stretches. But to count as hyperbolic it has to be larger in size than ε₂ in both, and no such range is 0.05 eV wide. Within that stretch it comes nearest at 5.36 eV, where ε is 1.4 + 8.2i along a, −2.3 + 8.5i along b and −0.10 + 8.6i along c."]}, "run_times": {"this_property": ["r²SCAN single point with independent-particle optics (8 atoms, 384 k-points, 82 empty bands, k·p interpolation between the k-points): 19 min on 4 vCPUs (AMD EPYC)."]}}